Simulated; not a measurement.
{"formula": "ScHf4TaGe4", "space_group": "P4/m", "property": "electric field gradients and quadrupole couplings", "method": {"name": "r²SCAN", "program": "dft", "known_error": "In our tests on 74 crystals, none a known magnet or with a U, 83 quadrupole couplings lay typically 10% from the measured ones, but small ones can be far off, and in four salts with nearly degenerate d orbitals Fe's Mössbauer splittings were mostly 1.6 to 3 times too large."}, "notes": ["The gradients are for atoms at rest. Vzz is the tensor's principal value of largest size. A coupling is the size of eQVzz/h, for the isotope's tabulated quadrupole moment Q (Stone, IAEA, INDC(NDS)-0833, 2021).", "Spin–orbit coupling is left out, which can move the gradients at and beside Hf and Ta. In our tests it moved some heavy elements' by next to nothing, and Bi's in Bi₂Se₃ by over half.", "The gradients are those of the magnetic state, whose order, uneven filling of the orbitals or slight distortion can give a site a gradient or an asymmetry that the structure's symmetry forbids. Where it makes a site's atoms differ, the largest is given. An NQR line leaves out the hyperfine field of that order, which would split it."], "caution": "Some of these results are doubtful; see the notes after them.", "structure": {"cell": {"a": 7.02, "c": 3.74}, "sites": [["Sc", "1a", 0, 0, 0], ["Hf", "4k", 0.1803, 0.3387, 0.5], ["Ta", "1c", 0.5, 0.5, 0], ["Ge", "4j", 0.1295, 0.6329, 0]], "relaxed_in": "r²SCAN", "starting_structure": "a calculated one, made by putting other elements into a structure from the Materials Project or the Crystallography Open Database and relaxing it with the learned potential PET-OMat"}, "values": {"sites": {"Sc": {"Vzz_1e21_V_per_m2": -0.04}, "Hf": {"Vzz_1e21_V_per_m2": -4.1, "asymmetry": 0.53, "isotope": "177Hf", "quadrupole_coupling_size_MHz": 334, "highest_NQR_line_MHz": 69.5}, "Ta": {"Vzz_1e21_V_per_m2": -2.83, "asymmetry": 0.0, "isotope": "181Ta", "quadrupole_coupling_size_MHz": 217, "highest_NQR_line_MHz": 46.4}, "Ge": {"Vzz_1e21_V_per_m2": 6.91, "asymmetry": 0.11, "isotope": "73Ge", "quadrupole_coupling_size_MHz": 32.8, "highest_NQR_line_MHz": 5.46}}}, "ground_state": {"method": "r²SCAN", "program": "dft", "energy_above_hull_meV_per_atom": 39, "magnetic_order": "ferromagnetic"}, "notes_on_the_results": {"notes": ["At Sc, a coarser mesh of k-points changes the gradient by 20%.", "At Hf, Ta and Ge, a coarser mesh of k-points may change the gradient by up to a quarter, or by 0.04 × 10²¹ V/m² where it is small.", "At Sc the asymmetry comes out as 0.00, with Vzz along c, and 45Sc's coupling and highest NQR line as 0.205 and 0.044 MHz. Only Vzz is given as a value, and it shows only that the gradient is near zero, since in a metal so small a one may be mostly the k-mesh's noise.", "The remaining notes are on the crystal's structure and ground state.", "DFT often gives a metal weak moments that the real one lacks, so this one's may not be real."]}, "run_times": {"this_property": ["r²SCAN single point with electric field gradients, 2 runs (10 atoms, spin-polarised): 57 s (1,000 k-points) and 1.9 min (2,160 k-points) on 16 vCPUs (AMD EPYC)."]}}